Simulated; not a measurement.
{"formula": "BaRhCuSb2", "space_group": "P4/nmm", "property": "Mössbauer parameters", "of": {"nucleus": "121Sb"}, "method": {"name": "r²SCAN", "program": "dft", "known_error": "In our tests its isomer shifts missed 16 measured ones by 0.5 mm/s on average, and its quadrupole couplings missed 83 measured ones of various elements, three of them Sb's, by 10% in the median."}, "notes": ["The parameters are for atoms at rest. Velocities are for the γ ray of 37.13 keV. The coupling is eQVzz, for the ground level's tabulated quadrupole moment Q of −543 mb (Stone, IAEA, INDC(NDS)-0833, 2021). A site's number counts its element's sites in the structure's order.", "The isomer shift is against InSb, from the density at the nucleus by a straight line that is fitted to the measured shifts of 16 sites. In our tests that line put InSb itself at +0.47 mm/s, and not at zero. How well it ranks similar crystals hasn't been tested.", "Spin–orbit coupling is left out, which can move the gradients at and beside Sb. In our tests it moved some heavy elements' by next to nothing, and Bi's in Bi₂Se₃ by over half."], "values": {"sites": {"Sb1": {"isomer_shift_mm_per_s": 0.83, "quadrupole_coupling_mm_per_s": 7.82, "Vzz_1e21_V_per_m2": -17.8, "asymmetry": 0, "Vzz_axis": "along c"}, "Sb2": {"isomer_shift_mm_per_s": 1.07, "quadrupole_coupling_mm_per_s": -1.81, "Vzz_1e21_V_per_m2": 4.12, "asymmetry": 0, "Vzz_axis": "along c (towards a neighbouring Rh)"}}, "mean_isomer_shift_mm_per_s": 0.95}, "structure": {"origin_choice": 2, "cell": {"a": 4.7, "c": 10.638}, "sites": [["Ba", "2c", 0.25, 0.25, 0.2414], ["Rh", "2c", 0.25, 0.25, 0.6151], ["Cu", "2a", 0.75, 0.25, 0], ["Sb", "2b", 0.75, 0.25, 0.5], ["Sb", "2c", 0.25, 0.25, 0.8689]], "relaxed_in": "r²SCAN", "starting_structure": "a calculated one from the Open Quantum Materials Database"}, "ground_state": {"method": "r²SCAN", "program": "dft", "energy_above_hull_meV_per_atom": 24, "magnetic_order": "none"}, "notes_on_the_results": {"notes": ["By Löwdin's projections, Sb1's valence shell holds 1.54 s and 3.27 p electrons, of which the p orbital along the axis of Vzz holds 1.23 electrons, and the two across it 1.02 each on average; Sb2's valence shell holds 1.58 s and 3.82 p electrons, of which the p orbital along the axis of Vzz holds 1.23 electrons, and the two across it 1.30 each on average. These counts move charge from anions to cations, so they compare only between sites with like neighbours, and to about 0.03 electron. In our tests such counts followed large changes of a gradient, but not always those of about 10%. In a few test crystals an s electron was worth about −19 mm/s of shift, and a p electron +1."]}, "run_times": {"this_property": ["r²SCAN single point with electric field gradients (10 atoms, 1,620 k-points): 19 s on 16 vCPUs (AMD EPYC).", "r²SCAN single point with electric field gradients (10 atoms, 768 k-points): 42 s on 4 vCPUs (AMD EPYC).", "r²SCAN single point (10 atoms, 384 k-points): 42 s on 4 vCPUs (AMD EPYC).", "Together these used 11 vCPU-minutes."]}}